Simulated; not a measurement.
{"material": "amorphous Sr₀.₆Ti₀.₄O₁.₄ on 4H-SiC", "family": "amorphous insulators on GaN and silicon carbide", "design": {"channel": "4H-SiC", "host": "Sr", "guest": "Ti", "share": 0.4, "nitrogen": 0}, "what": "one periodic stack of amorphous Sr₀.₆Ti₀.₄O₁.₄ and 4H-SiC(0001), with two interfaces", "formula": "Sr24Ti16C120H24O68Si120", "method": "Quenched from the melt with the learned potential PET-MAD, and partly relaxed in r²SCAN with the channel's inner planes held. The barriers use this stack's line-up, HSE06 edges for the channel, and dielectric-dependent PBE0 edges for the vibrating glass. The channel is two mirrored halves, whose backs are capped with hydrogen and face each other across a gap.", "check_against_measurements": {"summary": "Barriers for holes were compared with 18 photoemission values from three groups, mostly of simple oxides on GaN. A change of insulator within one group's values was 0.63 eV off, against 1.03 eV for predicting no change, but among the metal oxides alone it was hardly better than predicting no change. Barriers for electrons failed the same check (1.6 eV off, no better than no change), and oxynitrides, the interface's own dipole and the other properties are unchecked.", "properties": {"barrier for holes": {"bar": "missed, with an error in a change of 0.63 eV, where 0.5 was allowed and predicting no change gives 1.03", "least_change_taken_as_resolved": "0.65 eV"}}, "failed": {"barrier for electrons": "an error in a change of 1.63 eV, against a bar of 0.50 and 1.60 for predicting no change"}}, "known_limit": "Against 12 measured cases on GaN and SiC, ten of this method's conduction edges were within about 0.8 eV, as often high as low. MgO's was about 3 eV too low, and that of an oxide of Al and Ti 1.5 eV too high. So a change in the barrier for electrons between insulators was no better than predicting none.", "caveats": ["By our own rule, a cell is partly crystallised if its cations' strongest Bragg peak is over half a perfect crystal's. Glassy ones have 0.15 to 0.4 of it, and some lie between.", "The hybrid's gaps of these glasses can miss those of real films by about 2 eV either way. Silica's is 9.9 eV against a measured 8.9 (Afanas'ev and Stesmans, 2000), and MgO's barriers on GaN are 2.3 eV for holes and 0.1 for electrons, against a measured 1.2 and 2.8 (Supardan and colleagues, 2019)."], "quench_ps": 13.8, "partly_crystallised": false, "strongest_bragg_peak_of_the_cations": 0.395, "barriers_ev": {"electrons": 0.445, "holes": 2.256}, "r2scan_gap_at_one_k_point_ev": 1.889, "largest_force_left_ev_angstrom": 0.109, "structure_from_learned_potential": {"lattice_angstrom": [[9.228, 5.328, 0.0], [-9.228, 5.328, 0.0], [0.0, 0.0, 47.714]], "sites_fractional": [["Si", 0.9984, 0.4994, 0.575], ["Si", 0.1679, 0.8338, 0.5657], ["Si", 0.0073, 0.0015, 0.5757], ["Si", 0.1633, 0.3339, 0.5774], ["Si", 0.3323, 0.6648, 0.5766], ["Si", 0.3367, 0.181, 0.5755], ["Si", 0.501, 0.502, 0.572], ["Si", 0.6697, 0.8362, 0.5746], ["Si", 0.5012, 0.0024, 0.5776], ["Si", 0.6664, 0.3384, 0.5758], ["Si", 0.8374, 0.6658, 0.5735], ["Si", 0.8322, 0.1677, 0.5759], ["C", 0.1682, 0.6662, 0.5612], ["C", 0.3343, 0.005, 0.5629], ["C", 0.1671, 0.1706, 0.5616], ["C", 0.3311, 0.5001, 0.5619], ["C", 0.4996, 0.8342, 0.5631], ["C", 0.5021, 0.337, 0.5601], ["C", 0.6709, 0.6702, 0.5608], ["C", 0.8372, 0.0013, 0.5623], ["C", 0.6645, 0.1673, 0.5623], ["C", 0.8352, 0.5008, 0.5609], ["C", 0.0008, 0.8335, 0.5603], ["C", 0.9994, 0.3343, 0.5619], ["Si", 0.1669, 0.6653, 0.521], ["Si", 0.3347, 0.0022, 0.5215], ["Si", 0.1665, 0.1684, 0.5223], ["Si", 0.3323, 0.4995, 0.5221], ["Si", 0.5004, 0.8337, 0.5226], ["Si", 0.5002, 0.3338, 0.5214], ["Si", 0.6673, 0.6673, 0.5214], ["Si", 0.8342, 0.0007, 0.5223], ["Si", 0.6664, 0.1666, 0.5226], ["Si", 0.8331, 0.4992, 0.5217], ["Si", 0.9991, 0.8334, 0.5205], ["Si", 0.9995, 0.3329, 0.5224], ["C", 0.1667, 0.5, 0.5085], ["C", 0.3333, 0.8333, 0.5085], ["C", 0.1667, 1.0, 0.5085], ["C", 0.3333, 0.3333, 0.5085], ["C", 0.5, 0.6667, 0.5085], ["C", 0.5, 0.1667, 0.5085], ["C", 0.6667, 0.5, 0.5085], ["C", 0.8333, 0.8333, 0.5085], ["C", 0.6667, 1.0, 0.5085], ["C", 0.8333, 0.3333, 0.5085], ["C", 0.0, 0.6667, 0.5085], ["C", 0.0, 0.1667, 0.5085], ["Si", 0.1667, 0.5, 0.4688], ["Si", 0.3333, 0.8333, 0.4688], ["Si", 0.1667, 1.0, 0.4688], ["Si", 0.3333, 0.3333, 0.4688], ["Si", 0.5, 0.6667, 0.4688], ["Si", 0.5, 0.1667, 0.4688], ["Si", 0.6667, 0.5, 0.4688], ["Si", 0.8333, 0.8333, 0.4688], ["Si", 0.6667, 1.0, 0.4688], ["Si", 0.8333, 0.3333, 0.4688], ["Si", 0.0, 0.6667, 0.4688], ["Si", 0.0, 0.1667, 0.4688], ["C", 0.1667, 0.6667, 0.4556], ["C", 0.3333, 0.0, 0.4556], ["C", 0.1667, 0.1667, 0.4556], ["C", 0.3333, 0.5, 0.4556], ["C", 0.5, 0.8333, 0.4556], ["C", 0.5, 0.3333, 0.4556], ["C", 0.6667, 0.6667, 0.4556], ["C", 0.8333, 0.0, 0.4556], ["C", 0.6667, 0.1667, 0.4556], ["C", 0.8333, 0.5, 0.4556], ["C", 0.0, 0.8333, 0.4556], ["C", 0.0, 0.3333, 0.4556], ["Si", 0.1667, 0.6667, 0.416], ["Si", 0.3333, 0.0, 0.416], ["Si", 0.1667, 0.1667, 0.416], ["Si", 0.3333, 0.5, 0.416], ["Si", 0.5, 0.8333, 0.416], ["Si", 0.5, 0.3333, 0.416], ["Si", 0.6667, 0.6667, 0.416], ["Si", 0.8333, 0.0, 0.416], ["Si", 0.6667, 0.1667, 0.416], ["Si", 0.8333, 0.5, 0.416], ["Si", 0.0, 0.8333, 0.416], ["Si", 0.0, 0.3333, 0.416], ["C", 1.0, 0.5, 0.403], ["C", 0.1667, 0.8333, 0.403], ["C", 0.0, 0.0, 0.403], ["C", 0.1667, 0.3333, 0.403], ["C", 0.3333, 0.6667, 0.403], ["C", 0.3333, 0.1667, 0.403], ["C", 0.5, 0.5, 0.403], ["C", 0.6667, 0.8333, 0.403], ["C", 0.5, 1.0, 0.403], ["C", 0.6667, 0.3333, 0.403], ["C", 0.8333, 0.6667, 0.403], ["C", 0.8333, 0.1667, 0.403], ["Si", 1.0, 0.5, 0.3633], ["Si", 0.1667, 0.8333, 0.3633], ["Si", 0.0, 0.0, 0.3633], ["Si", 0.1667, 0.3333, 0.3633], ["Si", 0.3333, 0.6667, 0.3633], ["Si", 0.3333, 0.1667, 0.3633], ["Si", 0.5, 0.5, 0.3633], ["Si", 0.6667, 0.8333, 0.3633], ["Si", 0.5, 1.0, 0.3633], ["Si", 0.6667, 0.3333, 0.3633], ["Si", 0.8333, 0.6667, 0.3633], ["Si", 0.8333, 0.1667, 0.3633], ["C", 0.1667, 0.6667, 0.35], ["C", 0.3333, 0.0, 0.35], ["C", 0.1667, 0.1667, 0.35], ["C", 0.3333, 0.5, 0.35], ["C", 0.5, 0.8333, 0.35], ["C", 0.5, 0.3333, 0.35], ["C", 0.6667, 0.6667, 0.35], ["C", 0.8333, 0.0, 0.35], ["C", 0.6667, 0.1667, 0.35], ["C", 0.8333, 0.5, 0.35], ["C", 0.0, 0.8333, 0.35], ["C", 0.0, 0.3333, 0.35], ["H", 0.1667, 0.6667, 0.3276], ["H", 0.3333, 0.0, 0.3276], ["H", 0.1667, 0.1667, 0.3276], ["H", 0.3333, 0.5, 0.3276], ["H", 0.5, 0.8333, 0.3276], ["H", 0.5, 0.3333, 0.3276], ["H", 0.6667, 0.6667, 0.3276], ["H", 0.8333, 0.0, 0.3276], ["H", 0.6667, 0.1667, 0.3276], ["H", 0.8333, 0.5, 0.3276], ["H", 0.0, 0.8333, 0.3276], ["H", 0.0, 0.3333, 0.3276], ["Si", 0.0028, 0.5027, 0.9999], ["Si", 0.1677, 0.8361, 0.0016], ["Si", 0.9982, 0.9983, 0.9996], ["Si", 0.1646, 0.3348, 0.9977], ["Si", 0.333, 0.6692, 0.0016], ["Si", 0.335, 0.1656, 0.0017], ["Si", 0.4995, 0.4972, 0.9993], ["Si", 0.657, 0.8225, 0.9988], ["Si", 0.5014, 0.9978, 0.0022], ["Si", 0.6665, 0.3332, 0.0012], ["Si", 0.8402, 0.6726, 0.9997], ["Si", 0.8325, 0.1679, 0.9981], ["C", 0.166, 0.6681, 0.014], ["C", 0.3349, 0.9997, 0.0143], ["C", 0.1664, 0.1674, 0.012], ["C", 0.3327, 0.5002, 0.0125], ["C", 0.5, 0.8323, 0.0143], ["C", 0.5002, 0.3326, 0.014], ["C", 0.668, 0.6643, 0.0127], ["C", 0.8286, 0.9966, 0.0113], ["C", 0.6676, 0.1671, 0.0136], ["C", 0.8346, 0.5011, 0.0123], ["C", 0.0024, 0.8365, 0.0142], ["C", 0.9993, 0.334, 0.0124], ["Si", 0.1662, 0.6665, 0.0532], ["Si", 0.3335, 0.9999, 0.0535], ["Si", 0.1664, 0.1671, 0.0523], ["Si", 0.333, 0.4996, 0.0523], ["Si", 0.5005, 0.8331, 0.0533], ["Si", 0.5001, 0.3335, 0.0532], ["Si", 0.667, 0.6665, 0.0524], ["Si", 0.8322, 0.9992, 0.0518], ["Si", 0.6673, 0.1669, 0.053], ["Si", 0.8336, 0.5002, 0.0525], ["Si", 0.0001, 0.834, 0.0532], ["Si", 1.0, 0.3334, 0.0522], ["C", 0.1667, 0.5, 0.0658], ["C", 0.3333, 0.8333, 0.0658], ["C", 0.1667, 1.0, 0.0658], ["C", 0.3333, 0.3333, 0.0658], ["C", 0.5, 0.6667, 0.0658], ["C", 0.5, 0.1667, 0.0658], ["C", 0.6667, 0.5, 0.0658], ["C", 0.8333, 0.8333, 0.0658], ["C", 0.6667, 1.0, 0.0658], ["C", 0.8333, 0.3333, 0.0658], ["C", 0.0, 0.6667, 0.0658], ["C", 0.0, 0.1667, 0.0658], ["Si", 0.1667, 0.5, 0.1055], ["Si", 0.3333, 0.8333, 0.1055], ["Si", 0.1667, 1.0, 0.1055], ["Si", 0.3333, 0.3333, 0.1055], ["Si", 0.5, 0.6667, 0.1055], ["Si", 0.5, 0.1667, 0.1055], ["Si", 0.6667, 0.5, 0.1055], ["Si", 0.8333, 0.8333, 0.1055], ["Si", 0.6667, 1.0, 0.1055], ["Si", 0.8333, 0.3333, 0.1055], ["Si", 0.0, 0.6667, 0.1055], ["Si", 0.0, 0.1667, 0.1055], ["C", 0.1667, 0.6667, 0.1188], ["C", 0.3333, 0.0, 0.1188], ["C", 0.1667, 0.1667, 0.1188], ["C", 0.3333, 0.5, 0.1188], ["C", 0.5, 0.8333, 0.1188], ["C", 0.5, 0.3333, 0.1188], ["C", 0.6667, 0.6667, 0.1188], ["C", 0.8333, 0.0, 0.1188], ["C", 0.6667, 0.1667, 0.1188], ["C", 0.8333, 0.5, 0.1188], ["C", 0.0, 0.8333, 0.1188], ["C", 0.0, 0.3333, 0.1188], ["Si", 0.1667, 0.6667, 0.1583], ["Si", 0.3333, 0.0, 0.1583], ["Si", 0.1667, 0.1667, 0.1583], ["Si", 0.3333, 0.5, 0.1583], ["Si", 0.5, 0.8333, 0.1583], ["Si", 0.5, 0.3333, 0.1583], ["Si", 0.6667, 0.6667, 0.1583], ["Si", 0.8333, 0.0, 0.1583], ["Si", 0.6667, 0.1667, 0.1583], ["Si", 0.8333, 0.5, 0.1583], ["Si", 0.0, 0.8333, 0.1583], ["Si", 0.0, 0.3333, 0.1583], ["C", 1.0, 0.5, 0.1714], ["C", 0.1667, 0.8333, 0.1714], ["C", 0.0, 0.0, 0.1714], ["C", 0.1667, 0.3333, 0.1714], ["C", 0.3333, 0.6667, 0.1714], ["C", 0.3333, 0.1667, 0.1714], ["C", 0.5, 0.5, 0.1714], ["C", 0.6667, 0.8333, 0.1714], ["C", 0.5, 1.0, 0.1714], ["C", 0.6667, 0.3333, 0.1714], ["C", 0.8333, 0.6667, 0.1714], ["C", 0.8333, 0.1667, 0.1714], ["Si", 1.0, 0.5, 0.2111], ["Si", 0.1667, 0.8333, 0.2111], ["Si", 0.0, 0.0, 0.2111], ["Si", 0.1667, 0.3333, 0.2111], ["Si", 0.3333, 0.6667, 0.2111], ["Si", 0.3333, 0.1667, 0.2111], ["Si", 0.5, 0.5, 0.2111], ["Si", 0.6667, 0.8333, 0.2111], ["Si", 0.5, 1.0, 0.2111], ["Si", 0.6667, 0.3333, 0.2111], ["Si", 0.8333, 0.6667, 0.2111], ["Si", 0.8333, 0.1667, 0.2111], ["C", 0.1667, 0.6667, 0.2243], ["C", 0.3333, 0.0, 0.2243], ["C", 0.1667, 0.1667, 0.2243], ["C", 0.3333, 0.5, 0.2243], ["C", 0.5, 0.8333, 0.2243], ["C", 0.5, 0.3333, 0.2243], ["C", 0.6667, 0.6667, 0.2243], ["C", 0.8333, 0.0, 0.2243], ["C", 0.6667, 0.1667, 0.2243], ["C", 0.8333, 0.5, 0.2243], ["C", 0.0, 0.8333, 0.2243], ["C", 0.0, 0.3333, 0.2243], ["H", 0.1667, 0.6667, 0.2467], ["H", 0.3333, 0.0, 0.2467], ["H", 0.1667, 0.1667, 0.2467], ["H", 0.3333, 0.5, 0.2467], ["H", 0.5, 0.8333, 0.2467], ["H", 0.5, 0.3333, 0.2467], ["H", 0.6667, 0.6667, 0.2467], ["H", 0.8333, 0.0, 0.2467], ["H", 0.6667, 0.1667, 0.2467], ["H", 0.8333, 0.5, 0.2467], ["H", 0.0, 0.8333, 0.2467], ["H", 0.0, 0.3333, 0.2467], ["Ti", 0.355, 0.1534, 0.6938], ["O", 0.3307, 0.6899, 0.9675], ["O", 0.7404, 0.3133, 0.6918], ["Sr", 0.618, 0.0669, 0.7094], ["O", 0.9568, 0.6365, 0.8248], ["O", 0.1372, 0.8833, 0.7901], ["O", 0.1221, 0.4301, 0.7138], ["O", 0.17, 0.8394, 0.9669], ["O", 0.5376, 0.7686, 0.7037], ["O", 0.5563, 0.6731, 0.7841], ["Ti", 0.7149, 0.3019, 0.7649], ["Sr", 0.3361, 0.9203, 0.7561], ["O", 0.2132, 0.1424, 0.6702], ["O", 0.8897, 0.8412, 0.6836], ["Ti", 0.5528, 0.7351, 0.744], ["O", 0.2686, 0.7055, 0.7956], ["Sr", 0.6994, 0.5421, 0.6976], ["Sr", 0.6927, 0.219, 0.6418], ["O", 0.6678, 0.3563, 0.6087], ["O", 0.6213, 0.6237, 0.6574], ["O", 0.4463, 0.3417, 0.7061], ["O", 0.5408, 0.1769, 0.7505], ["Sr", 0.1019, 0.1795, 0.7174], ["O", 0.8293, 0.1739, 0.9644], ["Ti", 0.6778, 0.6614, 0.6226], ["Sr", 0.8179, 0.724, 0.7827], ["O", 0.2179, 0.8485, 0.8475], ["O", 0.861, 0.7965, 0.9157], ["O", 0.0792, 0.7402, 0.9189], ["Sr", 0.6965, 0.545, 0.9325], ["O", 0.4385, 0.0644, 0.6749], ["O", 0.2282, 0.2916, 0.8836], ["Sr", 0.8191, 0.0727, 0.768], ["O", 0.4863, 0.166, 0.913], ["O", 0.3543, 0.1591, 0.9669], ["Ti", 0.9293, 0.4174, 0.7019], ["O", 0.3288, 0.4975, 0.8198], ["O", 0.0142, 0.9994, 0.8561], ["Sr", 0.1339, 0.4553, 0.7652], ["O", 0.2647, 0.7389, 0.7172], ["Sr", 0.9782, 0.3429, 0.9277], ["O", 0.1693, 0.7343, 0.6505], ["Ti", 0.2994, 0.6023, 0.705], ["O", 0.6189, 0.7905, 0.9651], ["Ti", 0.1655, 0.6806, 0.945], ["Ti", 0.4265, 0.6783, 0.8093], ["Sr", 0.7747, 0.0038, 0.8454], ["O", 0.7172, 0.7284, 0.7359], ["O", 0.4856, 0.997, 0.6116], ["Ti", 0.6358, 0.2808, 0.8868], ["O", 0.5393, 0.8523, 0.9139], ["O", 0.563, 0.9029, 0.7552], ["Sr", 0.4844, 0.8184, 0.6461], ["O", 0.8672, 0.6912, 0.9661], ["O", 0.9967, 0.4247, 0.664], ["Sr", 0.2483, 0.98, 0.6309], ["O", 0.8417, 0.674, 0.6079], ["O", 0.1585, 0.3343, 0.6115], ["O", 0.6673, 0.8219, 0.6098], ["O", 0.8437, 0.033, 0.7193], ["Sr", 0.3551, 0.3847, 0.6435], ["Sr", 0.1185, 0.0873, 0.8079], ["Sr", 0.7832, 0.9741, 0.9344], ["O", 0.7565, 0.2286, 0.7959], ["Ti", 0.4564, 0.6943, 0.9346], ["O", 0.4859, 0.5682, 0.9147], ["O", 0.0129, 0.5161, 0.6087], ["O", 0.8279, 0.1614, 0.6094], ["O", 0.6086, 0.4132, 0.8675], ["O", 0.6919, 0.4486, 0.7799], ["Sr", 0.4311, 0.37, 0.7573], ["O", 0.0219, 0.5239, 0.965], ["Sr", 0.4268, 0.9079, 0.8758], ["O", 0.7272, 0.9892, 0.6681], ["Sr", 0.9687, 0.1145, 0.6405], ["O", 0.7947, 0.3908, 0.9063], ["O", 0.4963, 0.4836, 0.9659], ["Sr", 0.0998, 0.8097, 0.6931], ["O", 0.5132, 0.5166, 0.6064], ["Ti", 0.0137, 0.86, 0.9386], ["O", 0.6536, 0.3215, 0.966], ["O", 0.2442, 0.0391, 0.7225], ["Sr", 0.9889, 0.7666, 0.8728], ["Sr", 0.433, 0.5042, 0.8657], ["O", 0.5026, 0.0019, 0.9673], ["O", 0.3462, 0.2001, 0.6088], ["Sr", 0.3122, 0.3092, 0.9331], ["Ti", 0.5074, 0.1545, 0.9507], ["O", 0.1561, 0.3337, 0.9639], ["O", 0.5158, 0.7818, 0.8414], ["O", 0.1252, 0.0284, 0.9154], ["O", 0.8687, 0.3226, 0.7428], ["Ti", 0.1366, 0.5623, 0.6393], ["O", 0.375, 0.5601, 0.7396], ["O", 0.0266, 0.9864, 0.6088], ["O", 0.2539, 0.6237, 0.9193], ["O", 0.9186, 0.1323, 0.8955], ["Ti", 0.0738, 0.1136, 0.8868], ["Ti", 0.7558, 0.8816, 0.6948], ["O", 0.3135, 0.6542, 0.6105], ["O", 0.8682, 0.9558, 0.8035], ["O", 0.9936, 0.9842, 0.9653], ["O", 0.2968, 0.5717, 0.6667], ["Ti", 0.1456, 0.7606, 0.8148], ["Sr", 0.7485, 0.3939, 0.8277], ["O", 0.9368, 0.5804, 0.7113], ["O", 0.1544, 0.2416, 0.7671], ["O", 0.6476, 0.1571, 0.8624]]}, "structure_after_r2scan": {"lattice_angstrom": [[9.228, 5.328, 0.0], [-9.228, 5.328, 0.0], [0.0, 0.0, 47.714]], "sites_fractional": [["Si", 0.9979, 0.4993, 0.5746], ["Si", 0.1669, 0.833, 0.5659], ["Si", 0.0072, 0.0007, 0.5751], ["Si", 0.161, 0.3313, 0.5767], ["Si", 0.3315, 0.6636, 0.5762], ["Si", 0.3364, 0.181, 0.5747], ["Si", 0.5019, 0.5023, 0.573], ["Si", 0.6695, 0.8363, 0.5744], ["Si", 0.5, 0.0014, 0.5771], ["Si", 0.6664, 0.3378, 0.5756], ["Si", 0.8362, 0.6654, 0.5733], ["Si", 0.832, 0.1672, 0.5759], ["C", 0.1679, 0.666, 0.561], ["C", 0.3338, 0.0046, 0.5627], ["C", 0.1664, 0.1695, 0.5611], ["C", 0.3315, 0.4989, 0.5622], ["C", 0.4993, 0.8335, 0.563], ["C", 0.5027, 0.3381, 0.5602], ["C", 0.6697, 0.6698, 0.5609], ["C", 0.8369, 0.0011, 0.5623], ["C", 0.6644, 0.1669, 0.5624], ["C", 0.8346, 0.5008, 0.5608], ["C", 1.0, 0.8323, 0.5601], ["C", 0.9983, 0.3339, 0.5617], ["Si", 0.1668, 0.6654, 0.5209], ["Si", 0.3342, 0.0017, 0.5214], ["Si", 0.1664, 0.1681, 0.522], ["Si", 0.3327, 0.4992, 0.5223], ["Si", 0.5004, 0.8334, 0.5226], ["Si", 0.5003, 0.3344, 0.5215], ["Si", 0.667, 0.6669, 0.5215], ["Si", 0.8342, 0.0008, 0.5223], ["Si", 0.6664, 0.1665, 0.5227], ["Si", 0.8329, 0.4991, 0.5217], ["Si", 0.9991, 0.833, 0.5204], ["Si", 0.9991, 0.3327, 0.5223], ["C", 0.1667, 0.5, 0.5085], ["C", 0.3333, 0.8333, 0.5085], ["C", 0.1667, 1.0, 0.5085], ["C", 0.3333, 0.3333, 0.5085], ["C", 0.5, 0.6667, 0.5085], ["C", 0.5, 0.1667, 0.5085], ["C", 0.6667, 0.5, 0.5085], ["C", 0.8333, 0.8333, 0.5085], ["C", 0.6667, 1.0, 0.5085], ["C", 0.8333, 0.3333, 0.5085], ["C", 0.0, 0.6667, 0.5085], ["C", 0.0, 0.1667, 0.5085], ["Si", 0.1667, 0.5, 0.4688], ["Si", 0.3333, 0.8333, 0.4688], ["Si", 0.1667, 1.0, 0.4688], ["Si", 0.3333, 0.3333, 0.4688], ["Si", 0.5, 0.6667, 0.4688], ["Si", 0.5, 0.1667, 0.4688], ["Si", 0.6667, 0.5, 0.4688], ["Si", 0.8333, 0.8333, 0.4688], ["Si", 0.6667, 1.0, 0.4688], ["Si", 0.8333, 0.3333, 0.4688], ["Si", 0.0, 0.6667, 0.4688], ["Si", 0.0, 0.1667, 0.4688], ["C", 0.1667, 0.6667, 0.4556], ["C", 0.3333, 0.0, 0.4556], ["C", 0.1667, 0.1667, 0.4556], ["C", 0.3333, 0.5, 0.4556], ["C", 0.5, 0.8333, 0.4556], ["C", 0.5, 0.3333, 0.4556], ["C", 0.6667, 0.6667, 0.4556], ["C", 0.8333, 0.0, 0.4556], ["C", 0.6667, 0.1667, 0.4556], ["C", 0.8333, 0.5, 0.4556], ["C", 0.0, 0.8333, 0.4556], ["C", 0.0, 0.3333, 0.4556], ["Si", 0.1667, 0.6667, 0.416], ["Si", 0.3333, 0.0, 0.416], ["Si", 0.1667, 0.1667, 0.416], ["Si", 0.3333, 0.5, 0.416], ["Si", 0.5, 0.8333, 0.416], ["Si", 0.5, 0.3333, 0.416], ["Si", 0.6667, 0.6667, 0.416], ["Si", 0.8333, 0.0, 0.416], ["Si", 0.6667, 0.1667, 0.416], ["Si", 0.8333, 0.5, 0.416], ["Si", 0.0, 0.8333, 0.416], ["Si", 0.0, 0.3333, 0.416], ["C", 1.0, 0.5, 0.403], ["C", 0.1667, 0.8333, 0.403], ["C", 0.0, 0.0, 0.403], ["C", 0.1667, 0.3333, 0.403], ["C", 0.3333, 0.6667, 0.403], ["C", 0.3333, 0.1667, 0.403], ["C", 0.5, 0.5, 0.403], ["C", 0.6667, 0.8333, 0.403], ["C", 0.5, 1.0, 0.403], ["C", 0.6667, 0.3333, 0.403], ["C", 0.8333, 0.6667, 0.403], ["C", 0.8333, 0.1667, 0.403], ["Si", 1.0, 0.5, 0.3633], ["Si", 0.1667, 0.8333, 0.3633], ["Si", 0.0, 0.0, 0.3633], ["Si", 0.1667, 0.3333, 0.3633], ["Si", 0.3333, 0.6667, 0.3633], ["Si", 0.3333, 0.1667, 0.3633], ["Si", 0.5, 0.5, 0.3633], ["Si", 0.6667, 0.8333, 0.3633], ["Si", 0.5, 1.0, 0.3633], ["Si", 0.6667, 0.3333, 0.3633], ["Si", 0.8333, 0.6667, 0.3633], ["Si", 0.8333, 0.1667, 0.3633], ["C", 0.1667, 0.6667, 0.35], ["C", 0.3333, 0.0, 0.35], ["C", 0.1667, 0.1667, 0.35], ["C", 0.3333, 0.5, 0.35], ["C", 0.5, 0.8333, 0.35], ["C", 0.5, 0.3333, 0.35], ["C", 0.6667, 0.6667, 0.35], ["C", 0.8333, 0.0, 0.35], ["C", 0.6667, 0.1667, 0.35], ["C", 0.8333, 0.5, 0.35], ["C", 0.0, 0.8333, 0.35], ["C", 0.0, 0.3333, 0.35], ["H", 0.1667, 0.6667, 0.3276], ["H", 0.3333, 0.0, 0.3276], ["H", 0.1667, 0.1667, 0.3276], ["H", 0.3333, 0.5, 0.3276], ["H", 0.5, 0.8333, 0.3276], ["H", 0.5, 0.3333, 0.3276], ["H", 0.6667, 0.6667, 0.3276], ["H", 0.8333, 0.0, 0.3276], ["H", 0.6667, 0.1667, 0.3276], ["H", 0.8333, 0.5, 0.3276], ["H", 0.0, 0.8333, 0.3276], ["H", 0.0, 0.3333, 0.3276], ["Si", 0.0026, 0.5012, 0.9995], ["Si", 0.1674, 0.8345, 0.0015], ["Si", 0.9981, 0.9964, 0.9993], ["Si", 0.1633, 0.3333, 0.9975], ["Si", 0.3328, 0.6664, 0.0011], ["Si", 0.3345, 0.1643, 0.0017], ["Si", 0.4984, 0.4953, 0.9991], ["Si", 0.6564, 0.8211, 0.9987], ["Si", 0.5004, 0.9961, 0.0021], ["Si", 0.6652, 0.3315, 0.001], ["Si", 0.8384, 0.6703, 0.9996], ["Si", 0.8315, 0.1666, 0.9981], ["C", 0.1661, 0.6666, 0.0136], ["C", 0.334, 0.9982, 0.0141], ["C", 0.1657, 0.166, 0.0117], ["C", 0.332, 0.4983, 0.0123], ["C", 0.499, 0.8306, 0.014], ["C", 0.4996, 0.3313, 0.0139], ["C", 0.667, 0.6627, 0.0125], ["C", 0.8286, 0.9956, 0.0109], ["C", 0.6665, 0.1656, 0.0134], ["C", 0.8342, 0.4996, 0.0119], ["C", 0.0017, 0.8344, 0.0139], ["C", 0.9985, 0.3327, 0.0122], ["Si", 0.1663, 0.6662, 0.053], ["Si", 0.3333, 0.9996, 0.0534], ["Si", 0.1663, 0.1668, 0.0522], ["Si", 0.3328, 0.4994, 0.0522], ["Si", 0.5002, 0.8328, 0.0532], ["Si", 0.5, 0.3333, 0.053], ["Si", 0.6668, 0.6661, 0.0523], ["Si", 0.832, 0.9988, 0.0517], ["Si", 0.667, 0.1666, 0.0529], ["Si", 0.8334, 0.4998, 0.0524], ["Si", 0.0001, 0.8336, 0.053], ["Si", 0.9998, 0.3333, 0.0521], ["C", 0.1667, 0.5, 0.0658], ["C", 0.3333, 0.8333, 0.0658], ["C", 0.1667, 1.0, 0.0658], ["C", 0.3333, 0.3333, 0.0658], ["C", 0.5, 0.6667, 0.0658], ["C", 0.5, 0.1667, 0.0658], ["C", 0.6667, 0.5, 0.0658], ["C", 0.8333, 0.8333, 0.0658], ["C", 0.6667, 1.0, 0.0658], ["C", 0.8333, 0.3333, 0.0658], ["C", 0.0, 0.6667, 0.0658], ["C", 0.0, 0.1667, 0.0658], ["Si", 0.1667, 0.5, 0.1055], ["Si", 0.3333, 0.8333, 0.1055], ["Si", 0.1667, 1.0, 0.1055], ["Si", 0.3333, 0.3333, 0.1055], ["Si", 0.5, 0.6667, 0.1055], ["Si", 0.5, 0.1667, 0.1055], ["Si", 0.6667, 0.5, 0.1055], ["Si", 0.8333, 0.8333, 0.1055], ["Si", 0.6667, 1.0, 0.1055], ["Si", 0.8333, 0.3333, 0.1055], ["Si", 0.0, 0.6667, 0.1055], ["Si", 0.0, 0.1667, 0.1055], ["C", 0.1667, 0.6667, 0.1188], ["C", 0.3333, 0.0, 0.1188], ["C", 0.1667, 0.1667, 0.1188], ["C", 0.3333, 0.5, 0.1188], ["C", 0.5, 0.8333, 0.1188], ["C", 0.5, 0.3333, 0.1188], ["C", 0.6667, 0.6667, 0.1188], ["C", 0.8333, 0.0, 0.1188], ["C", 0.6667, 0.1667, 0.1188], ["C", 0.8333, 0.5, 0.1188], ["C", 0.0, 0.8333, 0.1188], ["C", 0.0, 0.3333, 0.1188], ["Si", 0.1667, 0.6667, 0.1583], ["Si", 0.3333, 0.0, 0.1583], ["Si", 0.1667, 0.1667, 0.1583], ["Si", 0.3333, 0.5, 0.1583], ["Si", 0.5, 0.8333, 0.1583], ["Si", 0.5, 0.3333, 0.1583], ["Si", 0.6667, 0.6667, 0.1583], ["Si", 0.8333, 0.0, 0.1583], ["Si", 0.6667, 0.1667, 0.1583], ["Si", 0.8333, 0.5, 0.1583], ["Si", 0.0, 0.8333, 0.1583], ["Si", 0.0, 0.3333, 0.1583], ["C", 1.0, 0.5, 0.1714], ["C", 0.1667, 0.8333, 0.1714], ["C", 0.0, 0.0, 0.1714], ["C", 0.1667, 0.3333, 0.1714], ["C", 0.3333, 0.6667, 0.1714], ["C", 0.3333, 0.1667, 0.1714], ["C", 0.5, 0.5, 0.1714], ["C", 0.6667, 0.8333, 0.1714], ["C", 0.5, 1.0, 0.1714], ["C", 0.6667, 0.3333, 0.1714], ["C", 0.8333, 0.6667, 0.1714], ["C", 0.8333, 0.1667, 0.1714], ["Si", 1.0, 0.5, 0.2111], ["Si", 0.1667, 0.8333, 0.2111], ["Si", 0.0, 0.0, 0.2111], ["Si", 0.1667, 0.3333, 0.2111], ["Si", 0.3333, 0.6667, 0.2111], ["Si", 0.3333, 0.1667, 0.2111], ["Si", 0.5, 0.5, 0.2111], ["Si", 0.6667, 0.8333, 0.2111], ["Si", 0.5, 1.0, 0.2111], ["Si", 0.6667, 0.3333, 0.2111], ["Si", 0.8333, 0.6667, 0.2111], ["Si", 0.8333, 0.1667, 0.2111], ["C", 0.1667, 0.6667, 0.2243], ["C", 0.3333, 0.0, 0.2243], ["C", 0.1667, 0.1667, 0.2243], ["C", 0.3333, 0.5, 0.2243], ["C", 0.5, 0.8333, 0.2243], ["C", 0.5, 0.3333, 0.2243], ["C", 0.6667, 0.6667, 0.2243], ["C", 0.8333, 0.0, 0.2243], ["C", 0.6667, 0.1667, 0.2243], ["C", 0.8333, 0.5, 0.2243], ["C", 0.0, 0.8333, 0.2243], ["C", 0.0, 0.3333, 0.2243], ["H", 0.1667, 0.6667, 0.2467], ["H", 0.3333, 0.0, 0.2467], ["H", 0.1667, 0.1667, 0.2467], ["H", 0.3333, 0.5, 0.2467], ["H", 0.5, 0.8333, 0.2467], ["H", 0.5, 0.3333, 0.2467], ["H", 0.6667, 0.6667, 0.2467], ["H", 0.8333, 0.0, 0.2467], ["H", 0.6667, 0.1667, 0.2467], ["H", 0.8333, 0.5, 0.2467], ["H", 0.0, 0.8333, 0.2467], ["H", 0.0, 0.3333, 0.2467], ["Ti", 0.338, 0.1406, 0.6945], ["O", 0.3287, 0.6805, 0.9667], ["O", 0.7305, 0.3047, 0.6902], ["Sr", 0.6092, 0.0595, 0.709], ["O", 0.9481, 0.6165, 0.8259], ["O", 0.1189, 0.8557, 0.7892], ["O", 0.0948, 0.4047, 0.7122], ["O", 0.1704, 0.8371, 0.9664], ["O", 0.5013, 0.7534, 0.7016], ["O", 0.5435, 0.6567, 0.7801], ["Ti", 0.6905, 0.2856, 0.7646], ["Sr", 0.311, 0.8983, 0.7538], ["O", 0.2123, 0.1466, 0.6692], ["O", 0.9215, 0.9016, 0.6822], ["Ti", 0.5302, 0.7226, 0.7394], ["O", 0.2485, 0.6693, 0.7962], ["Sr", 0.6645, 0.5056, 0.6983], ["Sr", 0.6809, 0.2083, 0.6404], ["O", 0.6677, 0.3559, 0.6086], ["O", 0.6556, 0.659, 0.6608], ["O", 0.4241, 0.3214, 0.7103], ["O", 0.5191, 0.1563, 0.7501], ["Sr", 0.0693, 0.1425, 0.7163], ["O", 0.8257, 0.1717, 0.9643], ["Ti", 0.6842, 0.6702, 0.6239], ["Sr", 0.8005, 0.7071, 0.778], ["O", 0.2122, 0.833, 0.8463], ["O", 0.8538, 0.7862, 0.915], ["O", 0.0693, 0.7282, 0.9189], ["Sr", 0.6915, 0.5363, 0.9324], ["O", 0.4333, 0.0669, 0.6746], ["O", 0.2149, 0.2896, 0.8847], ["Sr", 0.7876, 0.0499, 0.7694], ["O", 0.4728, 0.1483, 0.9133], ["O", 0.3529, 0.1561, 0.9668], ["Ti", 0.9136, 0.4161, 0.7027], ["O", 0.3342, 0.4619, 0.815], ["O", 0.009, 0.9943, 0.8554], ["Sr", 0.1041, 0.4314, 0.7633], ["O", 0.2254, 0.71, 0.7158], ["Sr", 0.9669, 0.3361, 0.9281], ["O", 0.1836, 0.7492, 0.6483], ["Ti", 0.2723, 0.5829, 0.7036], ["O", 0.6194, 0.7888, 0.9649], ["Ti", 0.1697, 0.6837, 0.9452], ["Ti", 0.4144, 0.6472, 0.8071], ["Sr", 0.7571, 0.9736, 0.8483], ["O", 0.6954, 0.712, 0.7297], ["O", 0.483, 0.9958, 0.6111], ["Ti", 0.6185, 0.2552, 0.8862], ["O", 0.5596, 0.8477, 0.9117], ["O", 0.5366, 0.8837, 0.7534], ["Sr", 0.4711, 0.814, 0.6462], ["O", 0.8638, 0.6876, 0.9657], ["O", 0.992, 0.4684, 0.6661], ["Sr", 0.2516, 0.99, 0.6313], ["O", 0.8407, 0.6759, 0.608], ["O", 0.1491, 0.3254, 0.6107], ["O", 0.6701, 0.8246, 0.6098], ["O", 0.8085, 0.0062, 0.7207], ["Sr", 0.3386, 0.377, 0.6413], ["Sr", 0.0961, 0.0617, 0.8065], ["Sr", 0.7888, 0.9723, 0.9354], ["O", 0.7321, 0.213, 0.7954], ["Ti", 0.4625, 0.6944, 0.9337], ["O", 0.4778, 0.5586, 0.9139], ["O", 0.0101, 0.5154, 0.6084], ["O", 0.8268, 0.1595, 0.6095], ["O", 0.5832, 0.3801, 0.8661], ["O", 0.6715, 0.4355, 0.7795], ["Sr", 0.407, 0.3699, 0.7615], ["O", 0.0233, 0.5227, 0.9643], ["Sr", 0.4076, 0.8711, 0.8777], ["O", 0.7118, 0.9785, 0.6682], ["Sr", 0.9571, 0.0955, 0.6405], ["O", 0.7783, 0.3714, 0.9052], ["O", 0.4943, 0.4807, 0.9655], ["Sr", 0.0699, 0.7823, 0.69], ["O", 0.5192, 0.5225, 0.6078], ["Ti", 0.0047, 0.8481, 0.9386], ["O", 0.6518, 0.3189, 0.9657], ["O", 0.2145, 0.0067, 0.7196], ["Sr", 0.99, 0.7653, 0.8727], ["Sr", 0.4237, 0.4864, 0.8647], ["O", 0.4995, 0.9971, 0.9669], ["O", 0.3465, 0.2039, 0.608], ["Sr", 0.3051, 0.3026, 0.9336], ["Ti", 0.5051, 0.1503, 0.9506], ["O", 0.1525, 0.3324, 0.9637], ["O", 0.4976, 0.7416, 0.8402], ["O", 0.1149, 0.0183, 0.9144], ["O", 0.8431, 0.3061, 0.7424], ["Ti", 0.1337, 0.5698, 0.6388], ["O", 0.3498, 0.5462, 0.7382], ["O", 0.0267, 0.9837, 0.6082], ["O", 0.275, 0.6593, 0.9166], ["O", 0.9094, 0.1233, 0.895], ["Ti", 0.0662, 0.1081, 0.8866], ["Ti", 0.7488, 0.8689, 0.693], ["O", 0.3117, 0.6507, 0.6101], ["O", 0.8445, 0.9292, 0.8034], ["O", 0.9942, 0.9806, 0.9649], ["O", 0.2801, 0.5569, 0.6649], ["Ti", 0.1335, 0.7375, 0.8146], ["Sr", 0.7347, 0.3807, 0.8275], ["O", 0.9037, 0.5693, 0.7147], ["O", 0.1236, 0.2179, 0.7662], ["O", 0.6308, 0.1285, 0.8628]]}, "definitions": "The barrier for holes is the channel's valence edge less the insulator's, and that for electrons is the insulator's conduction edge less the channel's. By our own rule, the glass's valence edge passes over one filled level for every 20 anions, which in oxides usually puts it 0.2 to 0.7 eV under the highest, and with nitrogen can put it further. Its conduction edge passes over up to as many empty levels that are spread over fewer than ten atoms.", "run_times": ["r²SCAN and HSE06 on the channel's crystal (8 atoms): 8 s on 16 vCPUs (Intel Xeon).", "melt, quench and vibrations of the glass with PET-MAD, 6 runs (103 atoms): 1,849 to 2,406 s each on 4 vCPUs (AMD EPYC).", "r²SCAN relaxation of the glass in the DFT code, 6 runs (103 atoms): 170 to 1,278 s each on 16 vCPUs (AMD EPYC, Intel Xeon).", "levels of the glass in the DFT code, once with HSE06 and twice with dielectric-dependent PBE0, 6 runs (103 atoms): 339 to 687 s each on 16 vCPUs (AMD EPYC, Intel Xeon).", "melt and quench of the insulator on the channel with PET-MAD, 10 runs (276 atoms): 1,218 to 10,679 s each on 16 vCPUs (AMD EPYC).", "r²SCAN relaxation of the stack in the DFT code, 10 runs (372 atoms): 248 to 856 s each on 16 vCPUs (AMD EPYC, Intel Xeon)."]}